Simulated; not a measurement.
{"formula": "CmCrPo2O", "space_group": "C2/m", "property": "relaxed structure and formation energy", "method": {"name": "r²SCAN", "program": "dft", "known_error": "On compounds of Pa to Cm in our tests, with or without rVV10, it missed over 50 measured formation enthalpies by 0.07 to 0.08 eV per atom and 147 volumes by 2.2% on average."}, "notes": ["DFT took every step of the relaxation. No distortion of lower symmetry was looked for, except any that an order of spins or orbitals brings, so the crystal may be unstable against one.", "The values with spin–orbit coupling rest on a further run, with no atom moved and the spins started along c. All the others leave it out. With Pa to Cm we haven't tested the coupling's effect on the formation energy against measurement, and it can differ much between functionals and between programs.", "The hull is built from a list of measured and predicted phases of these elements, in the same method. Most of those were relaxed by a learned potential and then loosely by DFT, which in a few left the potential's cell as it was.", "In our tests the cohesive energies of 22 transition metals missed by 0.4 eV per atom on average, and a compound carries its elements' errors in proportion.", "In our tests the cohesive energies of Th to Cm missed by up to 1 eV per atom.", "Without spin–orbit coupling, which lowers free atoms of Tl, Pb, Bi and Po, the cohesive energy is too high.", "The density takes Po's mass number as 209.", "The density takes Cm's mass number as 247.", "The states at the Fermi level are averaged over about 0.1 eV.", "A label such as Cr1 counts that element's sites, in the structure's order.", "Our list of phases has no other structure of this formula, so none was compared.", "Nearly all the compounds of Cm and Po from which the hull is built are copies of like elements' compounds, so a missing competing phase is likelier than usual.", "r²SCAN can give a metal moments that are too large, or that the real one lacks, and can choose the wrong order."], "caution": "Some of these results are doubtful; see the notes after them.", "structure": {"cell": {"a": 12.149, "b": 4.069, "c": 9.745, "beta": 94.28}, "sites": [["Cm", "4i", 0.2098, 0, 0.3511], ["Cr", "2a", 0, 0, 0], ["Cr", "2d", 0, 0.5, 0.5], ["Po", "4i", 0.0605, 0, 0.7083], ["Po", "4i", 0.3499, 0, 0.9288], ["O", "4i", 0.336, 0, 0.5441]], "relaxed_in": "r²SCAN", "before_relaxation": {"source": "a guess, made by putting other elements into another crystal's structure, with its cell estimated from like compounds, by learned potentials and a fit to DFT's volumes", "space_group": "C2/m", "cell": {"a": 12.573, "b": 3.95, "c": 9.695, "beta": 96.31}, "sites": [["Cm", "4i", 0.2119, 0, 0.3424], ["Cr", "2a", 0, 0, 0], ["Cr", "2d", 0, 0.5, 0.5], ["Po", "4i", 0.0609, 0, 0.7085], ["Po", "4i", 0.3513, 0, 0.9351], ["O", "4i", 0.3357, 0, 0.5467]]}}, "values": {"formation_energy_eV_per_atom": -1.47, "energy_above_hull_meV_per_atom": 108, "cohesive_energy_eV_per_atom": 4.36, "band_gap_eV": 0.0, "states_at_fermi_level_per_eV_per_atom": 0.29, "unenhanced_sommerfeld_coefficient_mJ_per_K2_per_mol_of_atoms": 0.68, "density_g_per_cm3": 10.14, "volume_Å3_per_atom": 24.02, "magnetic_order": "antiferromagnetic", "kind_of_order_is_decided_in_this_method": false, "net_moment_μB_per_formula_unit": 0.0, "formation_energy_with_spin_orbit_eV_per_atom": -1.4, "band_gap_with_spin_orbit_eV": 0.0, "states_at_fermi_level_with_spin_orbit_per_eV_per_atom": 0.31, "dimensions_of_bonding": 3, "is_polar": false, "nearest_neighbours_Å": {"Cr–O": 2.07, "Cm–O": 2.34, "Cr–Po": 2.79}, "neighbours": {"Cm": "3 O (1 at 2.34 and 2 at 2.36 Å) and 5 Po (1 at 3.29, 2 at 3.44 and 2 at 3.54 Å)", "Cr1": "6 Po (4 at 2.79 and 2 at 2.99 Å) [octahedron, angles 86 to 94°]", "Cr2": "2 O at 2.07 Å (180° apart) and 4 Po at 2.93 Å", "Po1": "3 Cr (2 at 2.93 and 1 at 2.99 Å) and 3 Cm (1 at 3.29 and 2 at 3.54 Å)", "Po2": "2 Cr at 2.79 Å (94° apart), 2 Cm at 3.44 Å and 2 Po at 3.53 Å", "O": "1 Cr at 2.07 Å and 3 Cm (1 at 2.34 and 2 at 2.36 Å) [OCrCm₃ tetrahedron, angles 101 to 119°]"}, "shortest_distances_of_other_pairs_Å": {"Cm–Cm": 3.62, "Cm–Cr": 3.65}, "lowest_mixture_of_other_formulas": [{"formula": "Cr2Po3", "space_group": "P-31c", "share_of_atoms": 0.5, "formation_energy_eV_per_atom": -0.205, "structure_is_by_analogy": true}, {"formula": "Cm2PoO2", "space_group": "I4/mmm", "share_of_atoms": 0.5, "formation_energy_eV_per_atom": -2.95, "structure_is_by_analogy": true}], "energy_above_that_mixture_meV_per_atom": 108}, "notes_on_the_results": {"notes": ["Through its 3 O, Cm shares edges with 2 Cm, and corners with 2 Cm (Cm–O–Cm 119°). That count leaves out Cr and Po.", "The formation energy is relative to antiferromagnetic distorted double hcp Cm, antiferromagnetic bcc Cr, simple cubic Po and O₂ molecules.", "The relaxed crystal is itself among the listed phases, one built by analogy with a form of GdCrOTe₂.", "Polonium and curium have no stable isotopes, so this crystal is radioactive.", "The magnetic order is undecided, since the lowest states are too close to rank with confidence.", "Its electrons could fill whole bands, but these overlap the next by at least 1.07 eV."]}, "run_times": {"relaxation_and_ground_state": ["r²SCAN single point (10 atoms, 48 k-points, spin-polarised): 97 s on 4 vCPUs (Intel Xeon).", "r²SCAN single point, 19 runs (spin-polarised): from 19 s (10 atoms, 144 k-points, light settings) to 2.4 min (20 atoms, 192 k-points) on 16 vCPUs, summing to 20 min.", "r²SCAN relaxation, 4 runs (spin-polarised): from 3.1 min to 7.1 min (both of those: 10 atoms, 162 k-points, 8 steps) on 16 vCPUs, summing to 20 min.", "r²SCAN single point with band energies (20 atoms, 192 k-points, bands at 159 k-points, spin-polarised): 4.7 min on 16 vCPUs (Intel Xeon).", "r²SCAN single point with density of states (20 atoms, 48 k-points, 384-point k-mesh for the density of states, spin-polarised): 90 s on 16 vCPUs (Intel Xeon).", "r²SCAN+SOC single point with density of states (20 atoms, 48 k-points, 384-point k-mesh for the density of states): 40 min on 16 vCPUs (Intel Xeon).", "Together these used 23 vCPU-hours."]}}